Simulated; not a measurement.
{"reaction": "[Ga(H₂O)₆]³⁺ + HO₂⁻ ⇌ [Ga(HO₂)(H₂O)₅]²⁺ + H₂O", "what": "Binding of HO₂⁻, to give Ga(III) with 1 × peroxide, at a net charge of +2", "ligand": {"name": "peroxide", "as_a_neutral_molecule": "H₂O₂", "SMILES_without_its_movable_protons,_and_with_its_donors_numbered": "[O-:1][O-:2]"}, "about": "An equilibrium in water at 25 °C and infinite dilution, of the sort that decides what wet etches, cleans and polishes dissolve and keep in solution. A complex here has one central atom, and is given in its lowest form found, with whatever number of bound waters that has. Ions and ligands are crossed to fill series, so many of these species would really precipitate, polymerise or react further, or form too slowly to be seen, and none of that is considered.", "series": ["Binding of HO₂⁻, to give M(III) with 1 × peroxide, at a net charge of +2", "Binding of L, with a charge of −1, to give Ga(III) with 1 × L, at a net charge of +2", "Binding of HO₂⁻, to give Ga(III) with n × peroxide, at a net charge of +3 − n"], "method": {"solvent": "There are two models of the water, both inside a continuum. The fuller one gives each solute 12 explicit outer waters, beyond any that are bound to its centre. The other has no outer waters. The continuum has no hydrogen bonds, and hydrates small or highly charged ions too weakly, so without outer waters a reaction that neutralises charge is often too favourable by many powers of ten.", "structures": "The learned potential OrbMol-v2, with a cheap continuum and corrections from DFT, searched the number of bound waters, the donors, the protons' places, the shape and the conformation. The lowest forms were then relaxed in B3LYP-D4 by PySCF, in C-PCM water with SMD's radii, with def2-SVP on H to F, def2-TZVP on heavier atoms (less the main groups' f functions), and diffuse functions on N, chalcogens and halogens. They were ranked by their free energy in ωB97M-V, the main method, less 8 kJ/mol for each bound water, which is our estimate of its gain from outer waters. The lowest was given outer waters, as were any close second and any likely form with one or two more bound waters, which may last only among outer ones. The lowest of those was then taken, by that method and the potential's vibrations, or by DFT's own where those were in doubt. It's used in every method. The model with no outer waters uses the form from which that cluster was begun, which needn't be its own lowest. Except under its clusters, a species is described below as it is with no outer waters.", "outer_waters": "The learned potential searched about 250 arrangements of the outer waters on that form, and B3LYP-D4 relaxed the whole of the likeliest cluster in which the solute keeps its protons and ligands. Its vibrations are from one-sided differences of DFT's forces, less the potential's estimate of their anharmonic error. A solute X has the chemical potential of X(H₂O)₁₂, less that of (H₂O)₁₂ at a twelfth of the liquid's concentration. One minimum so stands for the liquid's many arrangements. Bound waters may come off as it relaxes, which leaves more than 12 outer ones, and those further ones are subtracted at water's own chemical potential. The solute's conformation isn't searched again among the waters, so it may keep an inner hydrogen bond that they would really open. A free ligand, or an ion with only water's ligands, usually has the mean of two or three independent searches. Any CCSD(T) value with outer waters is ωB97M-V's, plus what CCSD(T) changes in the reaction without them, in which each proton is for this counted as H₃O⁺ less H₂O. There is none if a species has another form among the waters.", "free_energies": "All methods share the terms for nuclear motion: a rigid rotor with B3LYP-D4's unscaled harmonic vibrations, from differences of its forces, with Grimme's free-rotor entropy for modes under about 100 cm⁻¹. Small imaginary wavenumbers, which waters' nearly free turns often give, count as real. The terms include the spin's multiplicity and the symmetry number, which for a complex and its clusters is that of its donors on the nearest ideal polyhedron, halved if it's chiral and its ligand isn't. A linear complex has the whole molecule's, if that is larger. Other forms, conformers and orbital degeneracy aren't counted. Solutes are at 1 mol/L, and water is the pure liquid.", "energies": "Final energies are single points by PySCF, in the def2-TZVPD basis with density fitting, in SMD's continuum of water at 25 °C, with SMD18's radii for Br and I and at least 2 Å for each metal. Elements past Kr have def2's scalar-relativistic core potentials, and there is no other relativity, no spin–orbit coupling and no counterpoise correction. The second continuum is C-PCM, with 1.2 times the van der Waals radii (1.32 Å for H, and at least 2.4 Å for metals) and no surface tensions. The values in a vacuum are on the same structures. There most ions with two or more negative charges don't bind their last electrons, which only the basis holds in. CCSD(T) is a composite estimate of its basis limit in a vacuum, with ωB97M-V's solvation energy added: Hartree–Fock in quadruple zeta, MP2's correlation extrapolated from triple and quadruple zeta (both by PySCF), and Psi4's DLPNO-CCSD(T) less its local MP2 in triple zeta, with its normal cut-offs, but for a tight one on pairs and looser ones on triples. The bases are jun-cc-pV(n+d)Z for H, B to F and Al to Cl, cc-pwCVnZ for the d block, and aug-cc-pwCVnZ less its highest diffuse shell for the heavier p block, with core potentials from Cu on. The d block's outer cores and the heavier p block's d shells are correlated, and other cores are frozen. On 14 small reactions of ours, the local approximation was 0.014 eV (0.6% of their mean size) from canonical CCSD(T) on average, and at most 0.04 eV (3%), and bound every complex a little too weakly.", "water": "With outer waters, a water molecule's chemical potential is the step from (H₂O)₁₂ to (H₂O)₁₃, by the means of about 16 searches of each. Without them, it's that of one molecule in the continuum, at 55.34 mol/L.", "properties": "Charges, spins and Wiberg's bond orders are of ωB97M-V's orbitals in SMD, in intrinsic atomic orbitals that are built on the free atoms' Hartree–Fock orbitals. The frontier levels are that calculation's too, where the lowest empty one is often a diffuse state, and the dipole is about the centre of mass.", "tests": "Of 464 species that were searched again with twice the starts, 13 came out over 14 kJ/mol lower with outer waters, which is 2.5 powers of ten in a constant, and 13 as much higher. The largest fall was 25 kJ/mol. Of 925 searches of outer waters on ions that had several, 1 ended over 25 kJ/mol above their middle one, or the lower of two. Such a stray is left out, but wouldn't be noticed in a complex with a ligand, which nearly always has only one. In 189 reactions with no outer waters, ωB97M-V/def2-QZVPPD was 2.9 kJ/mol from the main method on average (4.2% of their free energies' mean size). In 189 reactions with no outer waters, ωB97M-V by Psi4 was 0.9 kJ/mol from the main method on average (1.3% of their free energies' mean size).", "runs": "The runs below include those on rival forms, whose warnings needn't apply to the forms that are used."}, "results": [{"model": "with 12 outer waters", "equation": "[Ga(H₂O)₆]³⁺ + HO₂⁻ ⇌ [Ga(HO₂)(H₂O)₅]²⁺ + H₂O", "known_error": "Against 553 binding constants that were measured, or follow from measured constants, ωB97M-V's values with 12 outer waters were 2.5 powers of ten off on average (50% of their mean size), with a mean error of +1.8. The other methods' average misses were: PBE0-D3(BJ) 3.3, r²SCAN-D4 2.9, CCSD(T) 2.5 (on 131). Between like-charged cases that differ only in the ion or the ligand, the 2741 changes were off by 67% of their measured mean size, and 92% of the 1754 of a power of ten or more had the right sign. Within one oxidation state, the 2708 changes were off by 67% of their measured mean size, and 92% of the 1736 of a power of ten or more had the right sign. The check of ωB97M-V, whose marks were 2 powers of ten, 50% and 85%, was missed. For the 172 with a ligand that we class, like this one, as binding by two donors, the mean error was +2.3, with a standard deviation of 1.8. For the 51 with this case's charges, the mean error was +0.3, with a standard deviation of 2.1. For the 7 with this ion, the mean error was +3.3, with a standard deviation of 3.2. Too few have this ligand to give an error for those.", "scatter": "Independent searches of one solute's outer waters scatter by about 6 kJ/mol, which here is a standard deviation of about 1.3 in the value.", "log₁₀ K of binding": {"ωB97M-V": 8.3, "PBE0-D3(BJ)": 8.3, "r²SCAN-D4": 7.8, "CCSD(T)": 10.2}, "agreement": "The 4 methods agree in sign, and span 2.4, or 29% of ωB97M-V's value. They share the structures and the model of the water, whose errors aren't in that spread."}, {"model": "with no outer waters", "equation": "[Ga(H₂O)₆]³⁺ + HO₂⁻ ⇌ [Ga(HO₂)(H₂O)₅]²⁺ + H₂O", "known_error": "Against 553 binding constants that were measured, or follow from measured constants, ωB97M-V's values with no outer waters were 9.3 powers of ten off on average (185% of their mean size), with a mean error of +9.3. The other methods' average misses were: PBE0-D3(BJ) 10.0, r²SCAN-D4 10.1, LC-ωPBE-D3(BJ) 10.4, CCSD(T) 9.1 (on 188). Between like-charged cases that differ only in the ion or the ligand, the 2741 changes were off by 121% of their measured mean size, and 93% of the 1754 of a power of ten or more had the right sign. Within one oxidation state, the 2708 changes were off by 120% of their measured mean size, and 93% of the 1736 of a power of ten or more had the right sign. The check of ωB97M-V, whose marks were 2 powers of ten, 50% and 85%, was missed. For the 172 with a ligand that we class, like this one, as binding by two donors, the mean error was +9.8, with a standard deviation of 4.6. For the 51 with this case's charges, the mean error was +10.5, with a standard deviation of 5.4. For the 7 with this ion, the mean error was +16.2, with a standard deviation of 8.6. Too few have this ligand to give an error for those.", "log₁₀ K of binding": {"ωB97M-V": 20.5, "PBE0-D3(BJ)": 21.0, "r²SCAN-D4": 21.7, "LC-ωPBE-D3(BJ)": 20.3, "CCSD(T)": 22.4}, "agreement": "The 5 methods agree in sign, and span 2.1, or 10% of ωB97M-V's value. They share the structures and the model of the water, whose errors aren't in that spread.", "in_another_continuum": {"ωB97M-V in C-PCM": 31.9}}], "free_energy's_parts_kJ_per_mol": {"ωB97M-V energy in a vacuum": -1463.9, "ωB97M-V SMD solvation": 1338.4, "B3LYP-D4 nuclear motion, with spin and symmetry": 8.4, "total with no outer waters": -117.2, "ωB97M-V change to the model with outer waters": 69.9, "total with 12 outer waters": -47.3}, "species": [{"species": "[Ga(H₂O)₆]³⁺", "spin": "singlet", "coordination_number": 6, "shape": "octahedral", "bonds_to_the_centre": [{"donor": "H₂O", "B3LYP-D4_lengths_Å": [1.991, 1.992, 1.993, 1.997, 1.997, 1.997], "ωB97M-V_bond_orders": [0.4, 0.4, 0.4, 0.41, 0.41, 0.41]}], "ωB97M-V_charges_e": {"Ga": 1.45, "H₂O, on average": 0.26}, "most_positive_proton": {"on": "O", "ωB97M-V_charge_e": 0.459, "B3LYP-D4_bond_length_Å": 0.974}, "ωB97M-V_levels_eV": {"highest filled": -13.334, "lowest empty": 0.024}, "ωB97M-V_dipole_D": 5.44, "ωB97M-V_SMD_solvation_energy_kJ_per_mol": -2002.0, "CCSD_T1_diagnostic": 0.0099, "B3LYP-D4_zero_point_energy_kJ_per_mol": 399.4, "symmetry_number": 24, "searched": {"relaxations by the learned potential": 264, "constitutions ranked by DFT": 7, "forms that DFT began to relax": 4}, "its_clusters_with_outer_waters": [{"hydrogen_bonds_given_to_the_outer_waters": 12, "hydrogen_bonds_taken_from_them": 1, "ωB97M-V_charge_on_them_e": 1.03, "B3LYP-D4_bonds_to_the_centre_Å": {"H₂O": [1.981, 1.985, 1.989, 1.994, 2.031, 2.034]}, "ωB97M-V_chemical_potential_less_that_with_no_outer_waters_kJ_per_mol": -91.6}, {"hydrogen_bonds_given_to_the_outer_waters": 12, "hydrogen_bonds_taken_from_them": 2, "ωB97M-V_charge_on_them_e": 1.04, "B3LYP-D4_bonds_to_the_centre_Å": {"H₂O": [1.981, 1.982, 1.991, 1.997, 2.013, 2.026]}, "ωB97M-V_chemical_potential_less_that_with_no_outer_waters_kJ_per_mol": -92.7}, {"hydrogen_bonds_given_to_the_outer_waters": 12, "hydrogen_bonds_taken_from_them": 1, "ωB97M-V_charge_on_them_e": 1.04, "B3LYP-D4_bonds_to_the_centre_Å": {"H₂O": [1.988, 1.988, 1.991, 1.993, 2.008, 2.031]}, "ωB97M-V_chemical_potential_less_that_with_no_outer_waters_kJ_per_mol": -103.5}]}, {"species": "HO₂⁻", "spin": "singlet", "the_ligands'_movable_protons_are_on": {"O": 1}, "most_positive_proton": {"on": "O", "ωB97M-V_charge_e": 0.394, "B3LYP-D4_bond_length_Å": 0.971}, "ωB97M-V_most_negative_donor's_charge_e": -0.85, "ωB97M-V_levels_eV": {"highest filled": -8.121, "lowest empty": 1.699}, "ωB97M-V_dipole_D": 3.72, "ωB97M-V_SMD_solvation_energy_kJ_per_mol": -365.7, "CCSD_T1_diagnostic": 0.021, "B3LYP-D4_zero_point_energy_kJ_per_mol": 34.9, "symmetry_number": 1, "searched": {"relaxations by the learned potential": 88, "constitutions ranked by DFT": 1, "forms that DFT began to relax": 3}, "its_clusters_with_outer_waters": [{"hydrogen_bonds_given_to_the_outer_waters": 1, "hydrogen_bonds_taken_from_them": 5, "ωB97M-V_charge_on_them_e": -0.4, "ωB97M-V_chemical_potential_less_that_with_no_outer_waters_kJ_per_mol": -34.4}, {"hydrogen_bonds_given_to_the_outer_waters": 1, "hydrogen_bonds_taken_from_them": 5, "ωB97M-V_charge_on_them_e": -0.4, "ωB97M-V_chemical_potential_less_that_with_no_outer_waters_kJ_per_mol": -32.3}, {"hydrogen_bonds_given_to_the_outer_waters": 1, "hydrogen_bonds_taken_from_them": 4, "ωB97M-V_charge_on_them_e": -0.36, "ωB97M-V_chemical_potential_less_that_with_no_outer_waters_kJ_per_mol": -36.6}]}, {"species": "[Ga(HO₂)(H₂O)₅]²⁺", "spin": "singlet", "coordination_number": 6, "shape": "octahedral", "opposite_each_other": ["H₂O and H₂O", "H₂O and H₂O", "H₂O and O of HO₂"], "bonds_to_the_centre": [{"donor": "O of HO₂", "B3LYP-D4_lengths_Å": [1.905], "ωB97M-V_bond_orders": [0.58]}, {"donor": "H₂O", "B3LYP-D4_lengths_Å": [2.016, 2.016, 2.017, 2.038, 2.053], "ωB97M-V_bond_orders": [0.38, 0.39, 0.39, 0.37, 0.36]}], "ωB97M-V_charges_e": {"Ga": 1.38, "HO₂": -0.55, "H₂O, on average": 0.23}, "the_ligands'_movable_protons_are_on": {"O": 1}, "most_positive_proton": {"on": "O", "ωB97M-V_charge_e": 0.455, "B3LYP-D4_bond_length_Å": 0.974}, "ωB97M-V_levels_eV": {"highest filled": -10.285, "lowest empty": 0.216}, "ωB97M-V_dipole_D": 9.33, "ωB97M-V_SMD_solvation_energy_kJ_per_mol": -998.5, "CCSD_T1_diagnostic": 0.0119, "B3LYP-D4_zero_point_energy_kJ_per_mol": 375.0, "symmetry_number": 4, "searched": {"relaxations by the learned potential": 396, "constitutions ranked by DFT": 24, "forms that DFT began to relax": 6}, "B3LYP-D4_harmonic_wavenumbers_cm⁻¹": "35i 43 78 99 111 128 137 142 171 179 190 193 196 206 267 289 318 339 372 384 412 422 467 478 508 511 541 633 708 714 727 733 807 942 1320 1542 1578 1584 1590 1592 3498 3715 3717 3720 3721 3723 3765 3787 3790 3791 3791", "B3LYP-D4_atoms_Å": "Ga 0.000 0.000 0.000; O -1.838 0.300 -0.401; O -2.374 -0.793 -1.193; O 0.249 1.965 0.383; O 0.685 0.278 -1.915; O -0.187 -1.984 -0.307; O -0.290 -0.320 1.991; O 1.950 -0.234 0.454; H -2.321 -0.450 -2.103; H -0.360 2.567 -0.081; H 1.146 2.321 0.261; H 0.322 1.063 -2.363; H 0.541 -0.470 -2.522; H -1.017 -2.064 -0.833; H 0.522 -2.428 -0.803; H -1.012 -0.942 2.193; H -0.466 0.480 2.518; H 2.546 -0.422 -0.293; H 2.160 -0.877 1.155", "its_clusters_with_outer_waters": [{"hydrogen_bonds_given_to_the_outer_waters": 10, "hydrogen_bonds_taken_from_them": 2, "ωB97M-V_charge_on_them_e": 0.72, "B3LYP-D4_bonds_to_the_centre_Å": {"O of HO₂": [1.981], "H₂O": [1.998, 2.003, 2.006, 2.016, 2.02]}, "ωB97M-V_chemical_potential_less_that_with_no_outer_waters_kJ_per_mol": -69.4}], "the_first_cluster's_B3LYP-D4_atoms_Å": "Ga 0.000 0.000 0.000; O -1.903 0.427 -0.343; O -2.507 -0.484 -1.293; O 0.407 1.918 0.485; O 0.539 0.471 -1.874; O -0.397 -1.901 -0.542; O -0.387 -0.446 1.914; O 1.894 -0.529 0.351; H -2.310 -0.085 -2.182; H -0.315 2.527 0.193; H 1.256 2.244 0.048; H 0.147 1.310 -2.228; H 0.432 -0.194 -2.600; H -1.256 -1.811 -1.015; H 0.249 -2.341 -1.172; H -1.339 -0.295 2.155; H 0.178 0.015 2.607; H 2.444 -0.686 -0.467; H 2.424 0.062 0.949; O 2.652 2.710 -0.665; H 3.275 1.972 -0.576; H 2.503 2.797 -1.638; O 1.155 0.688 3.727; H 0.818 1.546 4.024; H 1.971 0.893 3.215; O -1.951 0.363 -3.840; H -1.190 -0.214 -4.077; H -2.637 0.196 -4.504; O 1.333 -2.959 -2.235; H 2.166 -2.447 -2.084; H 1.565 -3.898 -2.173; O -1.807 3.069 -0.623; H -2.117 2.127 -0.568; H -2.509 3.624 -0.250; O -0.607 2.643 -3.051; H -1.102 2.983 -2.272; H -1.206 1.995 -3.486; O 3.315 1.021 2.042; H 4.170 0.666 2.335; H 3.499 1.929 1.750; O 0.418 -1.091 -4.083; H 1.274 -0.663 -4.313; H 0.662 -1.931 -3.639; O -3.042 -0.007 2.045; H -2.820 0.232 1.107; H -3.315 0.822 2.465; O 3.301 -1.116 -1.847; H 3.214 -0.559 -2.663; H 4.246 -1.303 -1.740; O 2.103 2.857 -3.368; H 1.117 2.893 -3.362; H 2.400 3.625 -3.880; O 2.819 0.312 -4.125; H 2.604 1.257 -3.921; H 3.491 0.337 -4.823"}], "run_times": ["a search by a learned potential (OrbMol-v2, with a cheap continuum), with single points by B3LYP-D4 in C-PCM water in PySCF, 4 runs (3 to 22 atoms): 18 to 259 s each on 8 vCPUs (AMD EPYC).", "relaxation of the likeliest forms by B3LYP-D4 in C-PCM water, in PySCF, 2 runs (19 atoms): 287 to 404 s each on 8 vCPUs (AMD EPYC).", "a search by a learned potential (OrbMol-v2, with a cheap continuum), with single points and forces by B3LYP-D4 in C-PCM water in PySCF, 3 runs (19 to 22 atoms): 124 to 237 s each on 8 vCPUs (AMD EPYC, Intel Xeon).", "relaxation of the likeliest forms by B3LYP-D4 in C-PCM water, in PySCF, 2 runs (3 atoms): 17 to 31 s each on 4 vCPUs (AMD EPYC).", "vibrations by B3LYP-D4 in C-PCM water, in PySCF, 2 runs (3 atoms): 5 to 7 s each on 4 vCPUs (AMD EPYC).", "def2-TZVPD single points in PySCF, in four functionals in SMD water, and in ωB97M-V also in C-PCM and a vacuum, 7 runs (3 to 19 atoms): 11 to 355 s each on 4 vCPUs (AMD EPYC, Intel Xeon).", "vibrations by B3LYP-D4 in C-PCM water, in PySCF, 2 runs (19 atoms): 277 to 291 s each on 16 vCPUs (AMD EPYC, Intel Xeon).", "a search of outer waters by a learned potential (OrbMol-v2, with a cheap continuum), 7 runs (39 to 55 atoms): 526 to 1,112 s each on 32 vCPUs (AMD EPYC, Intel Xeon).", "relaxation with outer waters by B3LYP-D4 in C-PCM water, in PySCF, 7 runs (39 to 55 atoms): 289 to 1,653 s each on 16 vCPUs (AMD EPYC, Intel Xeon).", "vibrations with outer waters by B3LYP-D4 in C-PCM water, in PySCF, 11 runs (39 to 55 atoms): 663 to 2,632 s each on 32 vCPUs (AMD EPYC, Intel Xeon).", "def2-TZVPD single points in PySCF, in three functionals in SMD water, 4 runs (55 atoms): 912 to 1,293 s each on 16 vCPUs (AMD EPYC).", "def2-TZVPD single points in PySCF, in three functionals in SMD water, 3 runs (39 atoms): 1,070 to 1,214 s each on 8 vCPUs (AMD EPYC)."]}